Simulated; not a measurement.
{"formula": "Ba3CaSi2", "space_group": "Ibam", "property": "point defect", "of": {"defect": "Si vacancy"}, "method": {"name": "DD-RSH-CAM supercell at one k-point, with the atoms held where r²SCAN left them after a search in PBEsol, and corrected for its size", "program": "VASP 6.6.1, with our DFT code for the band gap and the permittivities, our DFT code for the step to the valence-band top, and pydefect 0.10.1 for the correction", "known_error": "Seven anion vacancies' levels were 0.2 eV from measured ones on average. Any check of this hybrid's levels against measurement, here or in the notes, used r²SCAN's step from the supercell's highest filled level to the valence-band top. None was repeated with the hybrid's own step, which is used here. That step is calculated in our DFT code, and is taken to be the same in VASP."}, "caution": "Some of these results are doubtful; see the notes after them.", "structure": {"cell": {"a": 7.693, "b": 16.066, "c": 7.276}, "sites": [["Ba", "4a", 0, 0, 0.25], ["Ba", "8j", 0.204, 0.313, 0], ["Ca", "4b", 0.5, 0, 0.25], ["Si", "8j", 0.2225, 0.6131, 0]], "relaxed_in": "r²SCAN", "starting_structure": "a calculated one from the Alexandria database"}, "values": {"host_band_gap_eV": 0.23, "stable_charges": [2, 1, 0], "further_charges_may_be_stable": true, "transition_levels": [{"charges": "+2/+1", "above_valence_band_eV": 0.16, "below_conduction_band_eV": 0.07}, {"charges": "+1/0", "above_valence_band_eV": null, "below_conduction_band_eV": null}]}, "ground_state": {"method": "r²SCAN", "program": "our DFT code", "energy_above_hull_meV_per_atom": 44, "magnetic_order": "none"}, "notes_on_the_results": {"notes": ["Those differ slightly, which adds to the error of any difference between the runs, and can by itself fail a check.", "Charges from +4 to 0 were calculated, in a supercell of 48 atoms whose images lie 10.6 Å apart. There, at one mean-value k-point, away from Γ, VASP relaxed twelve defect structures with PBEsol, and then, with r²SCAN, the best at each charge that the defect held. A relaxation stops, often at its first step in the second functional, once it is predicted to gain under 4 meV more in the first or 8 meV in the second, and that gain is counted. One that runs out of steps may have up to 50 meV left. The size correction (after Kumagai and Oba) uses a static permittivity of 21 to 63 by axis, from our DFT code's perturbation theory with r²SCAN. That functional gives this crystal a direct gap of only 0.15 eV, so the permittivity is a rough one, from a coarse k-mesh that avoids the points of high symmetry.", "VASP then ran DD-RSH-CAM on four of the defect's structures and on the perfect cell, with the atoms held. Those are the states that were stable in r²SCAN or might become so, and the hybrid hasn't tested any other charge. The valence-band top is the perfect cell's highest level, moved by DD-RSH-CAM's own step from its k-point to the true top, and the gap of 0.2 eV is DD-RSH-CAM's by our DFT code. The step from the perfect cell's highest filled level to the valence-band top is 0.45 eV, by two DD-RSH-CAM runs in our DFT code on r²SCAN's structures: the perfect supercell at its one k-point, and the crystal's own cell on a k-mesh. Having only one k-point shifts that level, usually downwards through the exact exchange, and counting the step from it cancels that error. DD-RSH-CAM's share of exact exchange falls from 100% at short range to 6% at long range, which is the inverse of the crystal's electronic permittivity, and is half way between at 0.4 Å.", "As the Fermi level rises through the gap, the defect's charge goes from +2 to +1, then 0. (+2/+1) lies 0.16 eV above the valence-band top and 0.07 eV below the conduction-band bottom. (+1/0) isn't settled: at a charge of 0, a further electron may well be held like the one before it, but this method can't show by how much. It isn't known whether the defect can turn negative.", "Counting from the valence-band top, the study from r²SCAN's energies, in HSE06's gap of 0.3 eV, has (+2/+1) at 0.14 eV; (+1/0) not settled. That puts (+2/+1) 0.20 eV below HSE06's conduction-band bottom.", "At a charge of +2, its 2 nearest Ca (at first 3.09 Å away) move about 0.1 Å outwards, and its 4 nearest Ba (at first 3.26 to 3.49 Å away) move by up to 0.2 Å outwards. At a charge of +1, with one unpaired electron and 64% of the atoms' spin on five Ba, its 2 nearest Ca (at first 3.09 Å away) move about 0.05 Å outwards, and its 4 nearest Ba (at first 3.26 to 3.49 Å away) move by up to 0.2 Å outwards and 0.1 Å inwards.", "That near the valence-band top, and at so high a charge, (+2/+1) may not lie in the gap at all, given the error of the correction for the cell's size.", "These further numbers aren't settled. By DD-RSH-CAM's own states, at +3, +2, +1 and 0, (+1/0) lies 0.16 eV inside the conduction band.", "The remaining notes are on the crystal's structure and ground state.", "In r²SCAN, a gap as narrow as this crystal's is often half the real one, or less."]}, "run_times": {"this_property": ["Our DFT code, r²SCAN DFPT permittivity and Born charges with their ground state (12 atoms, 96 k-points, 384-point k-mesh for the density and further k-points of its own for the field's response): 1.9 min on 16 vCPUs (Intel Xeon).", "Our DFT code, RPA@r²SCAN dielectric matrix at one q-point with its ground state (12 atoms, 3 k-points, 1,876 empty bands, 150 eV screening cutoff): 59 s on 16 vCPUs (Intel Xeon).", "Our DFT code, DD-RSH-CAM single point (12 atoms, 32 k-points): 2.0 min on 16 vCPUs (Intel Xeon).", "Our DFT code, DD-RSH-CAM's screened stand-in single point with band energies, 4 runs (12 atoms, 32 k-points): from 2.8 min (bands at 1 k-point) to 5.9 min (bands at 4 k-points) on 16 vCPUs, summing to 17 min.", "Our DFT code, r²SCAN single point, 2 runs (12 atoms): 5 s (24 k-points) and 9 s (96 k-points) on 4 vCPUs (AMD EPYC).", "Our DFT code, HSE06 single point with band energies, 3 runs (12 atoms, 32 k-points): from 2.4 min to 3.3 min (both of those: bands at 4 k-points) on 16 vCPUs, summing to 8.3 min.", "Our DFT code, r²SCAN single point with band energies (12 atoms, 48 k-points, bands at 4 k-points): 17 s on 4 vCPUs (Intel Xeon).", "Our DFT code, r²SCAN DFPT permittivity and Born charges with their ground state (12 atoms, 16 k-points): 2.3 min on 16 vCPUs (AMD EPYC).", "Our DFT code, r²SCAN DFPT Γ-point phonons with their ground state (12 atoms, 16 k-points): 9.3 min on 16 vCPUs (Intel Xeon).", "pydefect, finite-size charge corrections, 17 runs: 2 to 3 s each on 4 vCPUs (AMD EPYC), summing to 35 s.", "Our DFT code, DD-RSH-CAM single point of the perfect supercell for the step to the valence-band top (48 atoms, 1 k-point): 1.7 min on 16 vCPUs (Intel Xeon).", "Our DFT code, DD-RSH-CAM single point with band edges for the step to the valence-band top (12 atoms, 48 k-points): 2.0 min on 16 vCPUs (Intel Xeon).", "Its runs, timed or not, include those on the perfect crystal, and the semilocal search for the defect's structures."]}}